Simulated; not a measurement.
{"formula": "MnCr4Te8", "space_group": "R-3m", "property": "Bader charges", "method": {"name": "r²SCAN+rVV10, with Bader's analysis of the density", "program": "our DFT code", "known_error": "In our tests on over 100 crystals, our DFT code's and VASP's mean charges of an element differed by 0.01 e in the median, and by about 0.3 e at most, in perchlorates, where our DFT code's match a calculation with all the electrons."}, "notes": ["Sites are numbered by element in the order of the structure's list, and are given only where an element's atoms differ by 0.05 e or more.", "A Bader charge is not an oxidation state: in a salt it's usually smaller, and in an alloy it also counts how the atoms share the space.", "Our own script averages the atoms' charges, and gives any maximum of the density on a bond between two like atoms of a non-metal or metalloid to those atoms.", "Electrons between the atoms, as in an electride, count as an atom's unless the density has a maximum there.", "The values leave out spin–orbit coupling.", "The remaining notes are on the crystal's structure and ground state.", "r²SCAN+rVV10 can give a metal moments that are too large, or that the real one lacks, and can choose the wrong order."], "structure": {"cell": {"a": 7.777, "c": 19.468}, "sites": [["Mn", "3a", 0, 0, 0], ["Cr", "3b", 0, 0, 0.5], ["Cr", "9d", 0.5, 0, 0.5], ["Te", "6c", 0, 0, 0.2465], ["Te", "18h", 0.1657, 0.8343, 0.0868]], "relaxed_in": "r²SCAN+rVV10", "starting_structure": "a calculated one from the Alexandria database"}, "values": {"mean_charges_e": {"Mn": 0.98, "Cr": 0.97, "Te": -0.61}, "charges_of_unlike_sites_e": {"Te1": -0.53, "Te2": -0.63}, "mean_basin_volumes_Å3": {"Mn": 13.1, "Cr": 12.2, "Te": 34.8}}, "ground_state": {"method": "r²SCAN+rVV10", "program": "our DFT code", "energy_above_hull_meV_per_atom": 24, "magnetic_order": "ferromagnetic"}, "run_times": {"this_property": ["Our DFT code, r²SCAN+rVV10 single point with Bader charges (13 atoms, 320 k-points, spin-polarised): 50 s on 16 vCPUs (AMD EPYC)."]}}